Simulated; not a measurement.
{"formula": "HoPO4", "space_group": "I4_1/amd", "property": "infrared spectrum", "method": {"name": "r²SCAN, from the harmonic vibrations at Γ and the Born charges", "program": "our DFT code", "known_error": "In our tests of r²SCAN on 200 measured infrared and Raman lines of 41 crystals, half of the frequencies were within 1.6% and nine in ten within 7%, soft ones worst, but no intensity was compared with a measurement; none of those tests used our PAW files with 4f in the core."}, "notes": ["By symmetry, the optical modes are 2A1g + 4B1g + B2g + 5Eg, seen in Raman spectra alone; 3A2u + 4Eu, seen in infrared spectra alone; and A1u + A2g + B1u + 2B2u, seen in neither.", "Only a few kinds of bond are examined in naming a mode's motion, so it may also stretch others.", "The lines are at their harmonic, transverse frequencies. Stability away from Γ wasn't calculated. Intensities are areas, averaged over directions and for a mole of the formula as it's written. A relative one has the largest as 100, and is null where symmetry forbids the line. Brackets give the direction of the field that is absorbed. Only the main shares of the kinetic energy are given.", "The remaining notes are on the crystal's structure and ground state.", "Ho is calculated as trivalent, with its 4f electrons held in the core, so their moment and levels are left out. Its PAW file is pslibrary's, regenerated with an added f projector that was set by agreement with VASP.", "The gap in r²SCAN is usually too narrow, but the 4f levels that are left out, above all Pr's and Tb's, can really lie inside a wide gap, and make the real one narrower still."], "caution": "The crystal's structure or ground state is in some doubt; see the notes after the results.", "structure": {"origin_choice": 2, "cell": {"a": 6.862, "c": 5.993}, "sites": [["Ho", "4a", 0, 0.75, 0.125], ["P", "4b", 0, 0.25, 0.375], ["O", "16h", 0, 0.0746, 0.2146]], "relaxed_in": "r²SCAN", "starting_structure": "a measured one from the Crystallography Open Database"}, "values": {"infrared_active_lines": 7, "strongest_line_cm-1": 991, "its_intensity_km_per_mol": 2152, "total_intensity_km_per_mol": 4714, "highest_polar_longitudinal_frequency_cm-1": 1189, "lines": [{"frequency_cm-1": 118, "symmetry": "B1u", "relative_intensity": null, "raman_active": false, "kinetic_energy": "O 100%", "motion": "turns PO₄ groups"}, {"frequency_cm-1": 133, "symmetry": "Eg", "relative_intensity": null, "raman_active": true, "kinetic_energy": "Ho 76%, O 15%"}, {"frequency_cm-1": 143, "symmetry": "B1g", "relative_intensity": null, "raman_active": true, "kinetic_energy": "Ho 94%"}, {"frequency_cm-1": 186, "symmetry": "Eg", "relative_intensity": null, "raman_active": true, "kinetic_energy": "O 74%, Ho 20%"}, {"frequency_cm-1": 201, "symmetry": "Eu (⊥ c)", "relative_intensity": 20, "raman_active": false, "kinetic_energy": "O 49%, Ho 35%, P 17%", "motion": "shifts PO₄ groups"}, {"frequency_cm-1": 235, "symmetry": "A2g", "relative_intensity": null, "raman_active": false, "kinetic_energy": "O 100%", "motion": "turns PO₄ groups"}, {"frequency_cm-1": 269, "symmetry": "A2u (∥ c)", "relative_intensity": 22, "raman_active": false, "kinetic_energy": "O 54%, Ho 35%", "motion": "shifts PO₄ groups"}, {"frequency_cm-1": 299, "symmetry": "Eg", "relative_intensity": null, "raman_active": true, "kinetic_energy": "O 73%, P 23%", "motion": "stretches Ho–O"}, {"frequency_cm-1": 308, "symmetry": "B1g", "relative_intensity": null, "raman_active": true, "kinetic_energy": "O 66%, P 28%", "motion": "shifts PO₄ groups"}, {"frequency_cm-1": 327, "symmetry": "B2g", "relative_intensity": null, "raman_active": true, "kinetic_energy": "O 100%", "motion": "bends PO₄ groups"}, {"frequency_cm-1": 338, "symmetry": "Eu (⊥ c)", "relative_intensity": 4, "raman_active": false, "kinetic_energy": "O 96%", "motion": "turns PO₄ groups"}, {"frequency_cm-1": 416, "symmetry": "A1u", "relative_intensity": null, "raman_active": false, "kinetic_energy": "O 100%", "motion": "bends PO₄ groups"}, {"frequency_cm-1": 485, "symmetry": "A1g", "relative_intensity": null, "raman_active": true, "kinetic_energy": "O 100%", "motion": "bends PO₄ groups"}, {"frequency_cm-1": 514, "symmetry": "Eu (⊥ c)", "relative_intensity": 8, "raman_active": false, "kinetic_energy": "O 72%, P 28%", "motion": "bends PO₄ groups"}, {"frequency_cm-1": 557, "symmetry": "B2u", "relative_intensity": null, "raman_active": false, "kinetic_energy": "O 100%", "motion": "bends PO₄ groups"}, {"frequency_cm-1": 574, "symmetry": "Eg", "relative_intensity": null, "raman_active": true, "kinetic_energy": "O 78%, P 21%", "motion": "bends PO₄ groups"}, {"frequency_cm-1": 630, "symmetry": "A2u (∥ c)", "relative_intensity": 11, "raman_active": false, "kinetic_energy": "O 66%, P 33%", "motion": "bends PO₄ groups"}, {"frequency_cm-1": 654, "symmetry": "B1g", "relative_intensity": null, "raman_active": true, "kinetic_energy": "O 70%, P 30%", "motion": "bends PO₄ groups"}, {"frequency_cm-1": 986, "symmetry": "B2u", "relative_intensity": null, "raman_active": false, "kinetic_energy": "O 100%", "motion": "stretches P–O symmetrically"}, {"frequency_cm-1": 991, "symmetry": "Eu (⊥ c)", "relative_intensity": 100, "raman_active": false, "kinetic_energy": "O 59%, P 41%", "motion": "stretches P–O antisymmetrically"}, {"frequency_cm-1": 1000, "symmetry": "A1g", "relative_intensity": null, "raman_active": true, "kinetic_energy": "O 100%", "motion": "stretches P–O symmetrically"}, {"frequency_cm-1": 1021, "symmetry": "Eg", "relative_intensity": null, "raman_active": true, "kinetic_energy": "O 59%, P 41%", "motion": "stretches P–O antisymmetrically"}, {"frequency_cm-1": 1061, "symmetry": "A2u (∥ c)", "relative_intensity": 55, "raman_active": false, "kinetic_energy": "O 55%, P 45%", "motion": "stretches P–O antisymmetrically"}, {"frequency_cm-1": 1062, "symmetry": "B1g", "relative_intensity": null, "raman_active": true, "kinetic_energy": "O 60%, P 40%", "motion": "stretches P–O antisymmetrically"}]}, "measured": ["The measured highest Raman-active phonon that isn't an LO mode is 1057 cm⁻¹, the highest Raman-active mode, at room temperature, by Raman scattering (quoted by Barros de Oliveira, thesis, 2012).", "A measured frequency includes anharmonicity, which a harmonic one leaves out, and a mode that the measurement doesn't see can lie higher."], "ground_state": {"method": "r²SCAN", "program": "our DFT code", "energy_above_hull_meV_per_atom": 0, "magnetic_order_without_4f_moments": "none"}, "notes_on_the_results": {"notes": ["The Born charges, as means over directions and each element's atoms, are 3.93 for Ho, 3.73 for P and −1.91 for O. A line's dipole needn't follow from the mean Born charges, since their principal values run from −2.90 to −1.05 for O.", "The remaining notes are on the crystal's structure and ground state.", "Learned potentials relaxed some other structures of this formula and put them higher, and DFT didn't calculate them, so one may still be lower."]}, "run_times": {"this_property": ["Our DFT code, r²SCAN DFPT Γ-point phonons, permittivity and Born charges with their ground state (12 atoms, 4×4×4 k-mesh): 43 s on 16 vCPUs (AMD EPYC)."]}}